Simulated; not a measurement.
{"formula": "RbNaPdF6", "space_group": "P312", "property": "Bader charges", "method": {"name": "r²SCAN, with Bader's analysis of the density", "program": "our DFT code", "known_error": "In our tests on over 100 crystals, our DFT code's and VASP's mean charges of an element differed by 0.01 e in the median, and by about 0.3 e at most, in perchlorates, where our DFT code's match a calculation with all the electrons."}, "notes": ["A Bader charge is not an oxidation state: in a salt it's usually smaller, and in an alloy it also counts how the atoms share the space.", "Our own script averages the atoms' charges, and gives any maximum of the density on a bond between two like atoms of a non-metal or metalloid to those atoms.", "The remaining notes are on the crystal's structure and ground state.", "In our tests on compounds of Rh, Ir, Pd, Pt or Au with oxygen or a halogen, the gap in r²SCAN was typically 30 to 50% narrower than HSE06's, which may itself be too wide."], "values": {"mean_charges_e": {"Rb": 0.94, "Na": 0.91, "Pd": 1.89, "F": -0.62}, "mean_basin_volumes_Å3": {"Rb": 27.2, "Na": 8.4, "Pd": 10.4, "F": 16.8}}, "structure": {"cell": {"a": 5.654, "c": 5.893}, "sites": [["Rb", "1a", 0, 0, 0], ["Na", "1d", "1/3", "2/3", 0.5], ["Pd", "1f", "2/3", "1/3", 0.5], ["F", "6l", 0.3923, 0.0496, 0.6851]], "relaxed_in": "r²SCAN", "starting_structure": "a calculated one from the Alexandria database"}, "ground_state": {"method": "r²SCAN", "program": "our DFT code", "energy_above_hull_meV_per_atom": 24, "magnetic_order": "none"}, "notes_on_the_results": {"notes": ["The basins leave out 10% of the cell, where the density is under 0.001 electrons per bohr³."]}, "run_times": {"this_property": ["Our DFT code, r²SCAN single point with Bader charges (9 atoms, 7×7×7 k-mesh): 17 s on 4 vCPUs (Intel Xeon)."]}}